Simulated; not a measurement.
{"formula": "Cr2CAs", "space_group": "R-3m", "property": "electric field gradients and quadrupole couplings", "method": {"name": "r²SCAN", "program": "dft", "known_error": "In our tests on 74 crystals, none a known magnet or with a U, 83 quadrupole couplings lay typically 10% from the measured ones, but small ones can be far off, and in four salts with nearly degenerate d orbitals Fe's Mössbauer splittings were mostly 1.6 to 3 times too large."}, "notes": ["The gradients are for atoms at rest. Vzz is the tensor's principal value of largest size. A coupling is the size of eQVzz/h, for the isotope's tabulated quadrupole moment Q (Stone, IAEA, INDC(NDS)-0833, 2021).", "The gradients are those of the magnetic state, whose order, uneven filling of the orbitals or slight distortion can give a site a gradient or an asymmetry that the structure's symmetry forbids. Where it makes a site's atoms differ, the largest is given. An NQR line leaves out the hyperfine field of that order, which would split it.", "The remaining notes are on the crystal's structure and ground state.", "r²SCAN puts the magnetic metals Cr, Fe and Co too low in energy beside many of their compounds, so one that has been made can seem unstable, most of all where that element is among its competing phases.", "r²SCAN can give a metal moments that are too large, or that the real one lacks, and can choose the wrong order."], "caution": "Some of these results are doubtful; see the notes after them.", "structure": {"cell": {"a": 3.115, "c": 17.227}, "sites": [["Cr", "6c", 0, 0, 0.275], ["C", "3a", 0, 0, 0], ["As", "3b", 0, 0, 0.5]], "relaxed_in": "r²SCAN", "starting_structure": "a calculated one from the Alexandria database"}, "values": {"sites": {"Cr": {"Vzz_1e21_V_per_m2": 0.15, "asymmetry": 0.0, "isotope": "53Cr", "quadrupole_coupling_size_MHz": 0.546, "highest_NQR_line_MHz": 0.273}, "C": {"Vzz_1e21_V_per_m2": 0.11, "asymmetry": 0.0}, "As": {"Vzz_1e21_V_per_m2": -12.3, "asymmetry": 0.0, "Vzz_axis": "along c", "isotope": "75As", "quadrupole_coupling_size_MHz": 92.5, "highest_NQR_line_MHz": 46.3}}}, "ground_state": {"method": "r²SCAN", "program": "dft", "energy_above_hull_meV_per_atom": 112, "magnetic_order": "antiferromagnetic"}, "notes_on_the_results": {"notes": ["By Löwdin's projections, As's p orbital along the axis of Vzz holds 1.36 electrons, and the two across it 1.16 each on average. These counts move charge from anions to cations, so they compare only between sites with like neighbours, and to about 0.03 electron. In our tests an imbalance of under 0.2 electron followed the gradient poorly.", "At Cr and C, a coarser mesh of k-points may change the gradient by up to a quarter, or by 0.04 × 10²¹ V/m² where it is small.", "The remaining notes are on the crystal's structure and ground state.", "Another structure of this formula, one built by analogy with a form of V₂CAs, in space group P6_3/mmc, lies 41 meV per atom below the crystal."]}, "run_times": {"this_property": ["r²SCAN single point with electric field gradients, 2 runs (8 atoms, spin-polarised): 18 s (2,000 k-points) and 34 s (5,292 k-points) on 16 vCPUs (AMD EPYC).", "r²SCAN single point (8 atoms, 1,024 k-points, spin-polarised): 14 s on 16 vCPUs (AMD EPYC).", "Together these used 18 vCPU-minutes."]}}